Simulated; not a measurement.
{"formula": "Ag3HgCl6", "space_group": "P2_1/c", "property": "Bader charges", "method": {"name": "r²SCAN+rVV10, with Bader's analysis of the density", "program": "our DFT code", "known_error": "In our tests on over 100 crystals, our DFT code's and VASP's mean charges of an element differed by 0.01 e in the median, and by about 0.3 e at most, in perchlorates, where our DFT code's match a calculation with all the electrons."}, "notes": ["A Bader charge is not an oxidation state: in a salt it's usually smaller, and in an alloy it also counts how the atoms share the space.", "Our own script averages the atoms' charges, and gives any maximum of the density on a bond between two like atoms of a non-metal or metalloid to those atoms.", "Electrons between the atoms, as in an electride, count as an atom's unless the density has a maximum there.", "The values leave out spin–orbit coupling.", "The remaining notes are on the crystal's structure and ground state.", "By the formula's charges, there are holes on its Ag, its Hg or its anions, which r²SCAN+rVV10 may spread too far. So the real crystal may have moments or a gap, as most other salts with such holes do in our calculations."], "caution": "The crystal's structure or ground state is in some doubt; see the notes after the results.", "values": {"mean_charges_e": {"Ag": 0.72, "Hg": 0.94, "Cl": -0.52}, "mean_basin_volumes_Å3": {"Ag": 18.5, "Hg": 19.7, "Cl": 25.4}}, "structure": {"cell": {"a": 6.361, "b": 6.861, "c": 12.178, "beta": 121.02}, "sites": [["Ag", "2a", 0, 0, 0], ["Ag", "4e", 0.2233, 0.1165, 0.702], ["Hg", "2d", 0.5, 0, 0.5], ["Cl", "4e", 0.0794, 0.0736, 0.2575], ["Cl", "4e", 0.2501, 0.68, 0.0789], ["Cl", "4e", 0.4155, 0.178, 0.0947]], "relaxed_in": "r²SCAN+rVV10", "starting_structure": "a calculated one from the Alexandria database"}, "ground_state": {"method": "r²SCAN+rVV10", "program": "our DFT code", "energy_above_hull_meV_per_atom": 41, "magnetic_order": "none"}, "notes_on_the_results": {"notes": ["The remaining notes are on the crystal's structure and ground state.", "The crystal's relaxation moved far from the starting structure."]}, "run_times": {"this_property": ["Our DFT code, r²SCAN+rVV10 single point with Bader charges (20 atoms, 192 k-points): 61 s on 16 vCPUs (Intel Xeon)."]}}